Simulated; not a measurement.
{"formula": "Na2Te", "space_group": "Fm-3m", "property": "relaxed structure and ground state", "method": {"name": "AM05", "program": "VASP 6.6.1", "in_general": "The crystal is relaxed with density functional theory in VASP, a plane-wave PAW code, using AM05, a GGA functional, with spin. DFT starts from a learned potential's guess (PET-MAD or PET-OMat) where that lies near the starting structure, and from the starting structure too where the guess goes far. A few collinear magnetic orders are tried wherever a moment survives, and the relaxation keeps the starting symmetry unless such an order lowers it. All this is at 0 K, for perfectly ordered crystals, without zero-point energy, spin–orbit coupling, a Hubbard U or long-range dispersion forces. VASP gives the energies, forces and stresses, and our own optimiser moves the atoms and the cell, with the stress corrected for the finite cutoff.", "caveats": ["Spin–orbit coupling, which is left out, may narrow this gap. In our tests on 257 tellurides, pooled over methods from PBE and r²SCAN to hybrids and G₀W₀, it took 0.2 eV off the gap in the median, and up to 0.6."]}, "structure": {"cell": {"a": 7.313}, "sites": [["Na", "8c", 0.25, 0.25, 0.25], ["Te", "4a", 0, 0, 0]], "relaxed_in": "AM05", "starting_structure": "a measured one from the Crystallography Open Database", "before_relaxation": {"space_group": "Fm-3m", "cell": {"a": 7.331}, "sites": [["Na", "8c", 0.25, 0.25, 0.25], ["Te", "4a", 0, 0, 0]]}}, "values": {"volume_Å3_per_atom": 32.6, "density_g_per_cm3": 2.95, "formation_energy_eV_per_atom": -0.89, "band_gap_eV": 2.1, "least_direct_gap_eV": 2.1, "magnetic_order": "none"}, "measured": ["Measured at an unlisted temperature: a = 7.331 Å (Klemm et al., Zeitschrift für anorganische und allgemeine Chemie 241, 281, 1939; COD 1538741). Cells that old were often given in kX units, and so may be 0.2% too short. The relaxed volume is 0.7% smaller."], "notes_on_the_results": {"notes": ["Relaxed Na₂Te: space group Fm-3m, 3 atoms in the primitive cell, 32.60 Å³ per atom, 2.95 g/cm³", "Neighbours: Na has 4 Te at 3.17 Å [NaTe₄ tetrahedron]. Te has 8 Na at 3.17 Å [TeNa₈ cube]. The shortest Na–Na distance is 3.66 Å.", "Formation energy: −0.890 eV per atom, from bcc Na (space group Im-3m) and trigonal Te (space group P3_121).", "Magnetism: no moments survive from a start with parallel spins.", "Band gap (AM05): 2.10 eV, direct, at Γ. Spin–orbit coupling, which is left out, may narrow this gap. In our tests on 257 tellurides, pooled over methods from PBE and r²SCAN to hybrids and G₀W₀, it took 0.2 eV off the gap in the median, and up to 0.6."]}, "run_times": {"this_calculation": ["The learned potential PET-MAD, first guess at the structure, which DFT may not use (3 atoms): 10 s on 4 vCPUs (AMD EPYC).", "VASP, AM05 single point, 2 runs (3 atoms): 9 s (6×6×6 k-mesh) and 14 s (4×4×4 k-mesh, spin-polarised, light settings) on 16 vCPUs (AMD EPYC).", "The learned potential PET-OMat, finite-difference Hessian to precondition DFT's relaxation (3 atoms): 12 s on 4 vCPUs (AMD EPYC).", "VASP, AM05 relaxation (3 atoms, 4×4×4 k-mesh, 2 steps): 21 s on 16 vCPUs (AMD EPYC).", "VASP, AM05 single point with band energies (3 atoms, 5×5×5 k-mesh, bands at 31 k-points): 13 s on 16 vCPUs (Intel Xeon).", "Together these used 17 vCPU-minutes."]}}